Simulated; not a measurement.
{"formula": "ScHf5", "space_group": "P-62m", "property": "relaxed structure and formation energy", "method": {"name": "r²SCAN", "program": "dft", "known_error": "On alloys and other crystals with few anions or none in our tests, it missed measured formation enthalpies by 0.05 eV per atom and volumes by 1.5% on average. Its competing phases and elements may have used any of our builds. Put on one zero, their energies agreed within 0.13 meV per atom in nine of ten, but about one magnetic run in fifty ended in another state."}, "notes": ["A learned potential took the relaxation's first steps, and DFT finished it. No distortion of lower symmetry was looked for, except any that an order of spins or orbitals brings, so the crystal may be unstable against one.", "The values with spin–orbit coupling rest on a further run, with no atom moved. All the others leave it out.", "The hull is built from a list of measured and predicted phases of these elements, in the same method. Most of those were relaxed by a learned potential and then loosely by DFT, which in a few left the potential's cell as it was.", "In our tests the cohesive energies of 22 transition metals missed by 0.4 eV per atom on average, and a compound carries its elements' errors in proportion.", "The states at the Fermi level are averaged over about 0.1 eV.", "A label such as Hf1 counts that element's sites, in the structure's order.", "The formation energy is relative to hcp Sc (ferromagnetic in r²SCAN, unlike the real metal; the moments lower that metal by about 40 meV per Sc atom) and hcp Hf.", "Our list of phases has no other structure of this formula, so none was compared.", "The relaxed crystal is itself among the listed phases, one from the Materials Project."], "structure": {"cell": {"a": 5.568, "c": 5.035}, "sites": [["Sc", "1a", 0, 0, 0], ["Hf", "2c", "1/3", "2/3", 0], ["Hf", "3g", 0.339, 0, 0.5]], "relaxed_in": "r²SCAN", "before_relaxation": {"source": "a calculated one from the Materials Project", "space_group": "P-62m", "cell": {"a": 5.561, "c": 5.025}, "sites": [["Sc", "1a", 0, 0, 0], ["Hf", "2c", "1/3", "2/3", 0], ["Hf", "3g", 0.3395, 0, 0.5]]}}, "values": {"formation_energy_eV_per_atom": -0.006, "energy_above_hull_meV_per_atom": 0, "cohesive_energy_eV_per_atom": 5.98, "band_gap_eV": 0.0, "states_at_fermi_level_per_eV_per_atom": 0.6, "unenhanced_sommerfeld_coefficient_mJ_per_K2_per_mol_of_atoms": 1.41, "density_g_per_cm3": 11.51, "volume_Å3_per_atom": 22.53, "magnetic_order": "none", "formation_energy_with_spin_orbit_eV_per_atom": -0.008, "band_gap_with_spin_orbit_eV": 0.0, "states_at_fermi_level_with_spin_orbit_per_eV_per_atom": 0.59, "dimensions_of_bonding": 3, "is_polar": false, "nearest_neighbours_Å": {"Hf–Hf": 3.12, "Sc–Hf": 3.15}, "neighbours": {"Sc": "12 Hf (6 at 3.15 and 6 at 3.21 Å) [anticuboctahedron]", "Hf1": "9 Hf (6 at 3.12 and 3 at 3.21 Å) and 3 Sc at 3.21 Å [anticuboctahedron]", "Hf2": "10 Hf (4 at 3.12, 4 at 3.19 and 2 at 3.27 Å) and 2 Sc at 3.15 Å [anticuboctahedron]"}, "lowest_mixture_of_other_formulas": [{"formula": "ScHf15", "space_group": "P-6m2", "share_of_atoms": 0.889, "formation_energy_eV_per_atom": -0.004, "structure_is_by_analogy": true}, {"formula": "Sc", "share_of_atoms": 0.111}], "energy_above_that_mixture_meV_per_atom": -3}, "notes_on_the_results": {"notes": ["No lower state came from starting with parallel spins."]}, "run_times": {"relaxation_and_ground_state": ["r²SCAN single point, 5 runs (6 atoms): from 10 s (7×7×7 k-mesh, light settings) to 30 s (80 k-points, spin-polarised) on 4 vCPUs, summing to 1.7 min.", "r²SCAN relaxation, 2 runs (6 atoms): 36 s (392 k-points, 5 steps) and 56 s (810 k-points, 4 steps) on 4 vCPUs (Intel Xeon).", "r²SCAN single point with band energies (6 atoms, 392 k-points, bands at 147 k-points): 20 s on 4 vCPUs (Intel Xeon 6975P-C).", "r²SCAN single point with density of states (6 atoms, 162 k-points, 1,296-point k-mesh for the density of states): 12 s on 4 vCPUs (Intel Xeon 6975P-C).", "r²SCAN+SOC single point with density of states (6 atoms, 162 k-points, 1,296-point k-mesh for the density of states): 59 s on 4 vCPUs (Intel Xeon 6975P-C).", "Together these used 19 vCPU-minutes."]}}